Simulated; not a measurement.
{"formula": "Mo2CoRh5", "space_group": "Amm2", "property": "magnetocrystalline anisotropy and orbital moments", "method": {"name": "r²SCAN with spin–orbit coupling, in the projected form, by second variation, summed by tetrahedra", "program": "dft", "known_error": "On 20 ferromagnetic metals in our tests, given their measured structures and orders, it had the measured easy direction for 16 and the anisotropy constant within a factor of two for 10, but another order can reverse its sign. r²SCAN has no unique form for spins that can tilt. On 60 random magnets with small cells, in the DFT code but with smearing, older PAW data and coarser k-meshes, the spin–orbit part in its multicollinear form, which we trust less, differed from the projected form's by a median of 21%, and had the other sign for 6. In the projected form, second variation came within 10% of self-consistent runs for 56 of the 58 of those that had both."}, "notes": ["The anisotropy is for 0 K, and includes the dipolar energy. We haven't tested the orbital moments against measurements.", "An element's sites are numbered as they come in the structure.", "The remaining notes are on the crystal's structure and ground state.", "r²SCAN puts the magnetic metals Cr, Fe and Co too low in energy beside many of their compounds, so one that has been made can seem unstable, most of all where that element is among its competing phases.", "r²SCAN can give a metal moments that are too large, or that the real one lacks, and can choose the wrong order."], "structure": {"cell": {"a": 4.325, "b": 5.424, "c": 9.357}, "sites": [["Mo", "2a", 0, 0, 0], ["Mo", "2b", 0.5, 0, 0.3384], ["Co", "2a", 0, 0, 0.502], ["Rh", "2b", 0.5, 0, 0.8322], ["Rh", "4d", 0, 0.2504, 0.2534], ["Rh", "4e", 0.5, 0.2473, 0.5802]], "relaxed_in": "r²SCAN", "starting_structure": "a calculated one from the Open Quantum Materials Database"}, "values": {"anisotropy_constant_MJ_per_m3": 0.13, "anisotropy_energy_meV_per_magnetic_atom": 0.088, "easy_axis": "b", "hard_axis": "c", "direction_is_clear_of_the_k_point_error": true, "orbital_moments_μB": {"spins along b": {"Co": 0.068, "Rh1": 0.004, "Rh2": 0.003, "Rh3": 0.007}, "spins along a": {"Co": 0.072, "Rh1": 0.005, "Rh2": 0.004, "Rh3": 0.006}}}, "ground_state": {"method": "r²SCAN", "program": "dft", "energy_above_hull_meV_per_atom": 24, "magnetic_order": "antiferromagnetic"}, "notes_on_the_results": {"notes": ["In the calculated order, spins are parallel out to 4.33 Å, and opposed in all of the Co–Co pairs at 5.41 Å and in none at 5.42 Å. The real crystal's pattern can be another.", "Spin–orbit coupling is added to the collinear state by second variation. In r²SCAN the spin moments within atomic spheres are Co ±1.83, Rh1 ±0.05, Rh3 ±0.15 μB.", "The easiest direction is b. Spins along a cost 0.088 meV per magnetic atom more, and along c, the hardest, 0.115. The barrier between the first two is K = 0.129 MJ/m³, to within about 0.039 from the k-points and how they are summed.", "In meV per magnetic atom, the energy along a less that along b is made of +0.041 from spin–orbit coupling in second variation with smearing, +0.053 from removing the smearing and −0.006 from the dipolar fields between the atoms (without a sample's shape). Half the change in each element's spin–orbit energy is Mo −0.018, Co −0.028, Rh +0.096. That splits what two elements cause together equally between them, and would add up to the first part if second order were exact. The shares leave out what removing the smearing adds, so they are at best a rough guide to which element causes the anisotropy.", "Orbital moments are means over a site's atoms, projected on orthogonalised (Löwdin) atomic orbitals, in second variation, and positive where parallel to the atom's spin.", "The dipolar part is summed over the spin density of the run without spin–orbit coupling. It leaves out each atom's field on itself, taking an atom to be all the points that lie nearest to it.", "In its projected form, r²SCAN sees the spin density only along the direction that is being tested, so a tilt of the spins away from that direction has no exchange field.", "The finest k-mesh has 1,728 points. The directions' energies are summed on it by tetrahedra, which have no smearing but converge more slowly with the k-mesh. The density, the spin and orbital moments and the elements' shares have a Gaussian smearing of 0.1 eV. The PAW data and the cutoff, of 561 eV, are the defaults of the DFT code."]}, "run_times": {"this_property": ["r²SCAN single point (16 atoms, 216 k-points, spin-polarised): 41 s on 8 vCPUs (Intel Xeon).", "NumPy and SciPy, dipolar sum over the spin density: 5 s on 8 vCPUs (Intel Xeon).", "r²SCAN single point with force-theorem magnetic anisotropy, continued from the converged state (16 atoms, 216 k-points, 1,728-point k-mesh for the non-self-consistent bands, spin-polarised): 13 min on 8 vCPUs (Intel Xeon).", "Together these used 1.8 vCPU-hours."]}}